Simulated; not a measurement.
{"formula": "BiInTeO6", "space_group": "P-31c", "property": "infrared spectrum", "method": {"name": "r²SCAN, from the harmonic vibrations at Γ and the Born charges", "program": "dft", "known_error": "In our tests of r²SCAN on 200 measured infrared and Raman lines of 41 crystals, half of the frequencies were within 1.6% and nine in ten within 7%, soft ones worst, but no intensity was compared with a measurement."}, "notes": ["By symmetry, the optical modes are 3A1g + 8Eg, seen in Raman spectra alone; 5A2u + 9Eu, seen in infrared spectra alone; and 4A1u + 5A2g, seen in neither.", "Only a few kinds of bond are examined in naming a mode's motion, so it may also stretch others.", "The lines are at their harmonic, transverse frequencies. Stability away from Γ wasn't calculated. Intensities are areas, averaged over directions and for a mole of the formula as it's written. A relative one has the largest as 100, and is null where symmetry forbids the line. Brackets give the direction of the field that is absorbed. Only the main shares of the kinetic energy are given.", "The values leave out spin–orbit coupling.", "The remaining notes are on the crystal's structure and ground state.", "With spin–orbit coupling a gap in r²SCAN is usually too narrow, so it needn't be nearer the real one than the gap without."], "caution": "Some of these results are doubtful; see the notes after them.", "values": {"infrared_active_lines": 14, "strongest_line_cm-1": 374, "its_intensity_km_per_mol": 1927, "total_intensity_km_per_mol": 8766, "highest_polar_longitudinal_frequency_cm-1": 687, "lines": [{"frequency_cm-1": 77, "symmetry": "Eu (⊥ c)", "relative_intensity": 0, "raman_active": false, "kinetic_energy": "Bi 98%"}, {"frequency_cm-1": 94, "symmetry": "Eg", "relative_intensity": null, "raman_active": true, "kinetic_energy": "In 42%, Te 35%, O 24%"}, {"frequency_cm-1": 96, "symmetry": "Eu (⊥ c)", "relative_intensity": 29, "raman_active": false, "kinetic_energy": "Bi 61%"}, {"frequency_cm-1": 97, "symmetry": "A2u (∥ c)", "relative_intensity": 15, "raman_active": false, "kinetic_energy": "Bi 44%, O 34%, Te 22%"}, {"frequency_cm-1": 100, "symmetry": "A2g", "relative_intensity": null, "raman_active": false, "kinetic_energy": "In 92%"}, {"frequency_cm-1": 111, "symmetry": "A2u (∥ c)", "relative_intensity": 3, "raman_active": false, "kinetic_energy": "In 67%"}, {"frequency_cm-1": 128, "symmetry": "A2g", "relative_intensity": null, "raman_active": false, "kinetic_energy": "Te 69%, O 31%"}, {"frequency_cm-1": 138, "symmetry": "A1u", "relative_intensity": null, "raman_active": false, "kinetic_energy": "Bi 99%"}, {"frequency_cm-1": 171, "symmetry": "Eu (⊥ c)", "relative_intensity": 2, "raman_active": false, "kinetic_energy": "O 88%"}, {"frequency_cm-1": 207, "symmetry": "Eg", "relative_intensity": null, "raman_active": true, "kinetic_energy": "O 74%, In 18%"}, {"frequency_cm-1": 223, "symmetry": "A2u (∥ c)", "relative_intensity": 14, "raman_active": false, "kinetic_energy": "O 82%"}, {"frequency_cm-1": 253, "symmetry": "Eu (⊥ c)", "relative_intensity": 35, "raman_active": false, "kinetic_energy": "In 48%, O 39%"}, {"frequency_cm-1": 271, "symmetry": "Eg", "relative_intensity": null, "raman_active": true, "kinetic_energy": "O 50%, In 36%"}, {"frequency_cm-1": 295, "symmetry": "A1u", "relative_intensity": null, "raman_active": false, "kinetic_energy": "O 100%"}, {"frequency_cm-1": 303, "symmetry": "A2g", "relative_intensity": null, "raman_active": false, "kinetic_energy": "O 84%, Te 16%"}, {"frequency_cm-1": 304, "symmetry": "Eu (⊥ c)", "relative_intensity": 2, "raman_active": false, "kinetic_energy": "O 75%, Te 19%"}, {"frequency_cm-1": 319, "symmetry": "Eg", "relative_intensity": null, "raman_active": true, "kinetic_energy": "O 74%, Te 24%"}, {"frequency_cm-1": 344, "symmetry": "A1g", "relative_intensity": null, "raman_active": true, "kinetic_energy": "O 100%"}, {"frequency_cm-1": 374, "symmetry": "Eu (⊥ c)", "relative_intensity": 100, "raman_active": false, "kinetic_energy": "O 81%, Te 19%"}, {"frequency_cm-1": 418, "symmetry": "A2u (∥ c)", "relative_intensity": 80, "raman_active": false, "kinetic_energy": "O 67%, Te 23%"}, {"frequency_cm-1": 419, "symmetry": "Eg", "relative_intensity": null, "raman_active": true, "kinetic_energy": "O 95%"}, {"frequency_cm-1": 489, "symmetry": "Eu (⊥ c)", "relative_intensity": 94, "raman_active": false, "kinetic_energy": "O 91%"}, {"frequency_cm-1": 501, "symmetry": "A2g", "relative_intensity": null, "raman_active": false, "kinetic_energy": "O 93%"}, {"frequency_cm-1": 504, "symmetry": "Eg", "relative_intensity": null, "raman_active": true, "kinetic_energy": "O 91%"}, {"frequency_cm-1": 511, "symmetry": "Eu (⊥ c)", "relative_intensity": 1, "raman_active": false, "kinetic_energy": "O 98%", "motion": "stretches Te–O"}, {"frequency_cm-1": 552, "symmetry": "A1g", "relative_intensity": null, "raman_active": true, "kinetic_energy": "O 100%"}, {"frequency_cm-1": 556, "symmetry": "A1u", "relative_intensity": null, "raman_active": false, "kinetic_energy": "O 99%"}, {"frequency_cm-1": 572, "symmetry": "Eg", "relative_intensity": null, "raman_active": true, "kinetic_energy": "O 99%", "motion": "stretches Te–O"}, {"frequency_cm-1": 574, "symmetry": "A2u (∥ c)", "relative_intensity": 33, "raman_active": false, "kinetic_energy": "O 92%", "motion": "stretches Te–O"}, {"frequency_cm-1": 587, "symmetry": "Eu (⊥ c)", "relative_intensity": 46, "raman_active": false, "kinetic_energy": "O 94%", "motion": "stretches Te–O"}, {"frequency_cm-1": 630, "symmetry": "Eg", "relative_intensity": null, "raman_active": true, "kinetic_energy": "O 94%", "motion": "stretches Te–O"}, {"frequency_cm-1": 674, "symmetry": "A1u", "relative_intensity": null, "raman_active": false, "kinetic_energy": "O 100%", "motion": "stretches Te–O"}, {"frequency_cm-1": 683, "symmetry": "A1g", "relative_intensity": null, "raman_active": true, "kinetic_energy": "O 100%", "motion": "stretches Te–O"}, {"frequency_cm-1": 689, "symmetry": "A2g", "relative_intensity": null, "raman_active": false, "kinetic_energy": "O 85%", "motion": "stretches Te–O"}]}, "structure": {"cell": {"a": 5.42, "c": 9.764}, "sites": [["Bi", "2b", 0, 0, 0], ["In", "2c", "1/3", "2/3", 0.25], ["Te", "2d", "2/3", "1/3", 0.25], ["O", "12i", 0.0312, 0.378, 0.6386]], "relaxed_in": "r²SCAN", "starting_structure": "a calculated one from the Alexandria database"}, "ground_state": {"method": "r²SCAN", "program": "dft", "energy_above_hull_meV_per_atom": 22, "magnetic_order": "none"}, "notes_on_the_results": {"notes": ["The second strongest line, at 489 cm⁻¹, is 94% as strong as the strongest, so a small error could make them change places.", "The Born charges, as means over directions and each element's atoms, are 5.14 for Bi, 3.34 for In, 5.61 for Te and −2.35 for O. A line's dipole needn't follow from the mean Born charges, since their principal values run from −3.82 to −1.18 for O.", "The remaining notes are on the crystal's structure and ground state.", "Without spin–orbit coupling, a wide gap in r²SCAN of an oxide of Bi is typically within about 10% of the measured edge of absorption."]}, "run_times": {"this_property": ["r²SCAN DFPT Γ-point phonons, permittivity and Born charges with their ground state (18 atoms, 75 k-points, further k-points of its own for the field's response): 71 s on 16 vCPUs (Intel Xeon)."]}}